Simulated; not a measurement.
{"formula": "LaYMg6", "space_group": "R-3m", "property": "plasma frequency and Fermi velocity", "method": {"name": "r²SCAN", "program": "The DFT code and BoltzTraP2 26.3.1", "known_error": "In our tests on 28 metals, its plasma frequencies missed the measured ones by 13% in the median and were mostly too high, most of all in the magnets Fe and FeSn, at 1.7 and 2.6 times the measured."}, "notes": ["BoltzTraP2 interpolated the bands from 132 irreducible k-points. The sums over the Fermi surface are at 300 K, without spin–orbit coupling. The plasma frequency is Drude's, unscreened. All electrons are taken to have one mean free path λ, which isn't calculated. Correlations that make electrons heavier are left out."], "caution": "The crystal's structure or ground state is in some doubt; see the notes after the results.", "values": {"plasma_frequency_eV": 3.85, "rms_fermi_velocity_1e5_m_per_s": 5.63, "resistivity_times_mean_free_path_1e-16_ohm_m2": 19.3, "lowest_plasma_frequency_eV": 3.75, "highest_plasma_frequency_eV": 4.04, "resistivity_times_mean_free_path_along_best_axis_1e-16_ohm_m2": 17.6, "resistivity_times_mean_free_path_along_worst_axis_1e-16_ohm_m2": 20.2}, "structure": {"cell": {"a": 5.229, "c": 25.738}, "sites": [["La", "3a", 0, 0, 0], ["Y", "3b", 0, 0, 0.5], ["Mg", "6c", 0, 0, 0.1268], ["Mg", "6c", 0, 0, 0.2487], ["Mg", "6c", 0, 0, 0.3775]], "relaxed_in": "r²SCAN", "starting_structure": "a calculated one from the Materials Project"}, "ground_state": {"method": "r²SCAN", "program": "dft", "energy_above_hull_meV_per_atom": 4, "magnetic_order": "none"}, "notes_on_the_results": {"notes": ["The plasma frequency is 3.75 eV in the ab plane and 4.04 along c, with a root mean square of 3.85. On their own k-mesh, these sums have 0.46 states per eV and atom at the Fermi level.", "The resistivity times λ is 20.2 × 10⁻¹⁶ Ω m² in the ab plane and 17.6 along c, with a harmonic mean of 19.3.", "The remaining notes are on the crystal's structure and ground state.", "Learned potentials relaxed some other structures of this formula and put them higher, and DFT didn't calculate them, so one may still be lower."]}, "run_times": {"this_property": ["r²SCAN single point with band energies (8 atoms, 256 k-points, bands at 48 k-points): 15 s on 4 vCPUs (AMD EPYC).", "r²SCAN single point with band energies, 2 runs (8 atoms, 256 k-points): 9 s (bands at 132 k-points) and 12 s (bands at 320 k-points) on 16 vCPUs (AMD EPYC).", "BoltzTraP2, band interpolation and Boltzmann transport, 2 runs (8 atoms): 7 s (4 bands, 132 irreducible k-points) and 9 s (5 bands, 48 irreducible k-points) on 4 vCPUs (AMD EPYC).", "Together these used 7.7 vCPU-minutes."]}}